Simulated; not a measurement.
{"formula": "KAg5F8", "space_group": "P1", "property": "altermagnetism and spin splitting", "method": {"name": "r²SCAN", "program": "dft", "known_error": "Its classing of a given order agreed with a second analysis for all 137 antiferromagnets in our tests, so it is as sure as the calculated order and structure."}, "notes": ["These values belong to the calculated collinear order, which may well not be the real one, and another order would have others.", "The remaining notes are on the crystal's structure and ground state.", "r²SCAN can choose the wrong magnetic order, or give one to a crystal that really has none."], "caution": "The crystal's structure or ground state is in some doubt; see the notes after the results.", "structure": {"cell": {"a": 3.425, "b": 6.801, "c": 9.498, "alpha": 78, "beta": 79.03, "gamma": 86.04}, "sites": [["K", "1a", 0, 0, 0], ["Ag", "1a", 0.1117, 0.3543, 0.6743], ["Ag", "1a", 0.1083, 0.829, 0.6307], ["Ag", "1a", 0.4828, 0.5, 1.002], ["Ag", "1a", 0.72, 0.1847, 0.3735], ["Ag", "1a", 0.7791, 0.6716, 0.3315], ["F", "1a", 0.1353, 0.6945, 0.8659], ["F", "1a", 0.1614, 0.9478, 0.3637], ["F", "1a", 0.262, 0.4073, 0.3938], ["F", "1a", 0.4606, 0.7278, 0.1281], ["F", "1a", 0.5276, 0.2755, 0.8711], ["F", "1a", 0.6394, 0.6008, 0.5891], ["F", "1a", 0.6273, 0.0941, 0.6073], ["F", "1a", 0.8236, 0.2961, 0.1426]], "relaxed_in": "r²SCAN", "starting_structure": "a calculated one from the Alexandria database"}, "values": {"is_altermagnet": false, "largest_spin_moment_within_a_sphere_μB": 0.46}, "ground_state": {"method": "r²SCAN", "program": "dft", "energy_above_hull_meV_per_atom": 28, "magnetic_order": "antiferromagnetic"}, "notes_on_the_results": {"notes": ["In the calculated order, spins are opposed in all of the Ag3–Ag3 pairs at 3.43 Å and in all of the Ag4–Ag4 pairs at 3.43 Å. An element's sites are numbered as they come in the structure. The real crystal's pattern can be another.", "It isn't an altermagnet, since a translation takes one spin's atoms to the other's, which makes the two spins' bands the same at every k-point. None of the orders that were searched is one.", "The remaining notes are on the crystal's structure and ground state.", "The crystal's relaxation moved far from the starting structure.", "Without a U, the gap in r²SCAN of a compound with moments on an open d shell can be several times too narrow."]}}